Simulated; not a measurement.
{"formula": "Nb3Se5Cl7", "space_group": "P2_1/m", "property": "the gap in a hybrid made for molecules, with unscreened exchange at long range", "method": {"name": "a long-range corrected hybrid, starting from the crystal as relaxed in r²SCAN+rVV10", "program": "dft", "settings": {"hybrid": "LC-wPBE"}, "run_in": "LC-ωPBE", "as_run": ["The DFT code calculated the crystal as relaxed in r²SCAN+rVV10, with no atom moved, in LC-ωPBE, which has no exact exchange at short range and 100% at long range, on PBE."], "in_general": "CAM-B3LYP (Yanai et al., 2004) and LC-ωPBE (Vydrov and Scuseria, 2006) lack a crystal's screening. Spin–orbit coupling and zero-point motion are left out. Allowing for those, in our tests CAM-B3LYP's gaps were 1 to 3 eV too wide in semiconductors and main-group oxides, and LC-ωPBE's 4 to 5, reaching 5 and 7 with partly filled d shells. CAM-B3LYP was within about 1 eV in alkali halides and alkaline-earth fluorides. The DFT code gives the levels and the moments. Our own scripts find the band edges, taking levels between the k-mesh's points from a like hybrid of shorter range."}, "notes": ["The DFT code calculated the crystal as relaxed in r²SCAN+rVV10, with no atom moved, in LC-ωPBE, which has no exact exchange at short range and 100% at long range, on PBE."], "values": {"band_gap_by_LC-ωPBE_in_eV": 6.99}, "structure": {"cell": {"a": 7.62, "b": 12.661, "c": 8.093, "beta": 106.88}, "sites": [["Nb", "2e", 0.0958, 0.25, 0.018], ["Nb", "4f", 0.4769, 0.1096, 0.4405], ["Se", "2e", 0.0719, 0.25, 0.7322], ["Se", "4f", 0.2112, 0.5298, 0.3728], ["Se", "4f", 0.3131, 0.026, 0.6548], ["Cl", "2e", 0.2103, 0.25, 0.3713], ["Cl", "2e", 0.5547, 0.25, 0.6833], ["Cl", "2e", 0.6754, 0.25, 0.3525], ["Cl", "4f", 0.1078, 0.6171, 0.9613], ["Cl", "4f", 0.3526, 0.1169, 0.0984]], "relaxed_in": "r²SCAN+rVV10", "starting_structure": "a measured one from the Crystallography Open Database"}, "notes_on_the_results": {"notes": ["Band gap (LC-ωPBE): 6.99 eV, direct, at the zone-boundary point k = (0.5, 0, −0.5). The valence bands are as high at the zone-boundary point k = (0.5, 0, 0), to within 0.01 eV. r²SCAN+rVV10's own gap is 1.25 eV, from the zone-boundary point k = (0.5, 0, 0) to the zone-boundary point k = (0, 0, 0.5), and its least direct gap is 1.29 eV. Here k is in the reciprocal axes of the conventional cell."]}, "run_times": {"this_calculation": ["LC-ωPBE single point (30 atoms, 12 k-points): 2.4 min on 32 vCPUs (AMD EPYC).", "The DFT code, double-range-separated hybrid single point with band energies (30 atoms, 12 k-points, bands at 7 k-points): 4.4 min on 32 vCPUs (AMD EPYC).", "Together these used 3.6 vCPU-hours."]}}